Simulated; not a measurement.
{"property": "core-level binding energies and their shifts (XPS)", "molecule": "APTES", "molecule_name": "(3-aminopropyl)triethoxysilane", "structure_from": "One conformer of a single free molecule, which r²SCAN+rVV10 in our DFT code relaxed from the learned potential OrbMol's. Some such vapours are largely dimers, and some of these compounds may never have been made.", "definition": "A binding energy is the energy that takes one electron out of that atom's core shell, with the other electrons relaxed and the nuclei held, as in the main line of an X-ray photoelectron spectrum (XPS). It counts from the vacuum level. A shift is this line less the other, so that a positive one is a higher binding energy. Its initial-state part is the change in the depth of the shell's Kohn–Sham level without a hole, and its final-state part is the rest, which is negative where the hole is better screened. Satellites, multiplets and vibrations are left out.", "method": "Plane-wave PAW DFT in VASP 6.6.1, in r²SCAN, HSE06, RPBE and PBEsol, all on that one structure, with a cutoff of 450 eV, real-space projectors, Gaussian smearing of 0.05 eV and a cube 19 Å wide, with the Coulomb kernel cut off. The PAW files are N_GW, C, Si_GW, O and H. Each energy is the difference of two self-consistent total energies, with and without the hole (ΔSCF). The hole is spherical and has no spin, and the rest of the core is frozen. The runs have no spin. The electron leaves the molecule. With a hole the bands' fillings are held, with few or no empty bands, so VASP's warnings of too few bands and of their order are expected. The energy is minimised until a step gains under 3 meV, or for at most 40 steps (twice, if those still gain over 30), in PBEsol from the ground state's orbitals, and then in each other functional from the last one's. That aims at the state which grows out of the ground state, though where the hole pulls an empty level down, electrons can drift into it. Charges are Bader's, from critic2, and count the hole's own. They're only a rough guide to a shift, since a hole makes its atom's basin swell, and the border between two atoms of one element moves easily.", "scale": "The calculation gives only differences, so each functional is made to match one measured line of each element, which no shift depends on: N 1s at 405.52 eV in NH3 gas (as given by Jana and Herbert, 2023); C 1s at 290.84 eV in CH4 gas (as given by Wang and Chong, 2025); Si 2p3/2 at 107.1 eV in SiH4 gas (our estimate from the 107.3 eV that Ozaki et al., 2016 give for Si 2p, which we take for the doublet's centre); O 1s at 539.9 eV in H2O gas (as given by Ozaki et al., 2016).", "known_errors": "Our lab check was on free molecules. r²SCAN missed 90 measured shifts between two gases or two atoms of one by 0.14 eV on average, or 7% of their mean size (HSE06 by 0.16 eV, RPBE by 0.21 eV and PBEsol by 0.17 eV), and by 0.8 at most, and had the right sign in 86 of the 86 of 0.2 eV or more. That met our own marks. On the molecules by which we chose the PAW files, r²SCAN's shifts differed on average from those of all-electron PySCF, whose whole core relaxes, by 0.04 eV for N (1%; 8 molecules; 0.02 eV in the final-state part alone), 0.05 eV for C (1%; 10 molecules; 0.03 eV in the final-state part alone), 0.18 eV for Si (7%; 6 molecules; 0.11 eV in the final-state part alone) and 0.03 eV for O (2%; 8 molecules; 0.05 eV in the final-state part alone). A line also depends on its structure: bonds 0.02 Å shorter moved one molecule's Hf 4f by 0.22 eV.", "lines": [{"line": "N 1s", "atom": "N1", "which_is": "N bonded to 2 H and C", "atoms_like_it_with_itself": 1, "bond_lengths_ang": {"H": [1.01, 1.01], "C": [1.47]}, "binding_energy_eV": {"r²SCAN": 404.56, "HSE06": 404.56, "RPBE": 404.51, "PBEsol": 404.61}, "shifts": [{"from": "free NH3's N bonded to 3 H", "eV": {"r²SCAN": -0.96, "HSE06": -0.96, "RPBE": -1.01, "PBEsol": -0.91}, "initial-state_part_in_r²SCAN_eV": -0.05, "final-state_part_in_r²SCAN_eV": -0.91}], "in_r²SCAN": {"bader_charge_without_and_with_the_hole_e": [-1.17, -1.21]}}, {"line": "C 1s", "atom": "C2", "which_is": "C bonded to 2 H, N and C", "atoms_like_it_with_itself": 1, "bond_lengths_ang": {"H": [1.09, 1.1], "N": [1.47], "C": [1.52]}, "binding_energy_eV": {"r²SCAN": 290.94, "HSE06": 290.97, "RPBE": 290.87, "PBEsol": 290.97}, "shifts": [{"from": "free CH4's C bonded to 4 H", "eV": {"r²SCAN": 0.1, "HSE06": 0.13, "RPBE": 0.03, "PBEsol": 0.13}, "initial-state_part_in_r²SCAN_eV": 0.94, "final-state_part_in_r²SCAN_eV": -0.84}], "in_r²SCAN": {"bader_charge_without_and_with_the_hole_e": [0.37, -0.74]}}, {"line": "C 1s", "atom": "C3", "which_is": "C bonded to 2 H and 2 C", "atoms_like_it_with_itself": 1, "bond_lengths_ang": {"H": [1.09, 1.1], "C": [1.52, 1.53]}, "binding_energy_eV": {"r²SCAN": 290.18, "HSE06": 290.22, "RPBE": 290.14, "PBEsol": 290.25}, "shifts": [{"from": "free CH4's C bonded to 4 H", "eV": {"r²SCAN": -0.66, "HSE06": -0.62, "RPBE": -0.7, "PBEsol": -0.59}, "initial-state_part_in_r²SCAN_eV": 0.35, "final-state_part_in_r²SCAN_eV": -1.01}], "in_r²SCAN": {"bader_charge_without_and_with_the_hole_e": [0.02, -1.07]}}, {"line": "C 1s", "atom": "C4", "which_is": "C bonded to 2 H, C and Si", "atoms_like_it_with_itself": 1, "bond_lengths_ang": {"H": [1.09, 1.1], "C": [1.53], "Si": [1.86]}, "binding_energy_eV": {"r²SCAN": 289.46, "HSE06": 289.51, "RPBE": 289.42, "PBEsol": 289.57}, "shifts": [{"from": "free CH4's C bonded to 4 H", "eV": {"r²SCAN": -1.38, "HSE06": -1.33, "RPBE": -1.42, "PBEsol": -1.27}, "initial-state_part_in_r²SCAN_eV": -0.16, "final-state_part_in_r²SCAN_eV": -1.22}], "in_r²SCAN": {"bader_charge_without_and_with_the_hole_e": [-0.68, -1.4]}}, {"line": "Si 2p3/2", "atom": "Si5", "which_is": "Si bonded to 3 O and C", "atoms_like_it_with_itself": 1, "bond_lengths_ang": {"O": [1.63, 1.63, 1.64], "C": [1.86]}, "binding_energy_eV": {"r²SCAN": 106.84, "HSE06": 106.88, "RPBE": 106.68, "PBEsol": 106.74}, "shifts": [{"from": "free SiH4's Si bonded to 4 H", "eV": {"r²SCAN": -0.26, "HSE06": -0.22, "RPBE": -0.42, "PBEsol": -0.36}, "initial-state_part_in_r²SCAN_eV": 0.17, "final-state_part_in_r²SCAN_eV": -0.43}], "in_r²SCAN": {"bader_charge_without_and_with_the_hole_e": [3.1, 2.92]}}, {"line": "O 1s", "atom": "O6", "which_is": "O bonded to C and Si", "atoms_like_it_with_itself": 3, "bond_lengths_ang": {"C": [1.43], "Si": [1.63]}, "binding_energy_eV": {"r²SCAN": 537.31, "HSE06": 537.28, "RPBE": 537.18, "PBEsol": 537.4}, "shifts": [{"from": "free H2O's O bonded to 2 H", "eV": {"r²SCAN": -2.59, "HSE06": -2.62, "RPBE": -2.72, "PBEsol": -2.5}, "initial-state_part_in_r²SCAN_eV": -0.62, "final-state_part_in_r²SCAN_eV": -1.97}], "in_r²SCAN": {"bader_charge_without_and_with_the_hole_e": [-1.38, -0.78], "range_of_the_like_atoms'_initial-state_shifts_from_this_one_eV": [-0.05, 0.07]}}, {"line": "C 1s", "atom": "C7", "which_is": "C bonded to 2 H, O and C", "atoms_like_it_with_itself": 3, "bond_lengths_ang": {"H": [1.09, 1.1], "O": [1.43], "C": [1.51]}, "binding_energy_eV": {"r²SCAN": 291.85, "HSE06": 291.88, "RPBE": 291.73, "PBEsol": 291.83}, "shifts": [{"from": "free CH4's C bonded to 4 H", "eV": {"r²SCAN": 1.01, "HSE06": 1.04, "RPBE": 0.89, "PBEsol": 0.99}, "initial-state_part_in_r²SCAN_eV": 1.77, "final-state_part_in_r²SCAN_eV": -0.76}], "in_r²SCAN": {"bader_charge_without_and_with_the_hole_e": [0.5, -0.56], "range_of_the_like_atoms'_initial-state_shifts_from_this_one_eV": [-0.06, 0.17]}}, {"line": "C 1s", "atom": "C8", "which_is": "C bonded to 3 H and C", "atoms_like_it_with_itself": 3, "bond_lengths_ang": {"H": [1.09, 1.09, 1.09], "C": [1.51]}, "binding_energy_eV": {"r²SCAN": 290.28, "HSE06": 290.29, "RPBE": 290.24, "PBEsol": 290.3}, "shifts": [{"from": "free CH4's C bonded to 4 H", "eV": {"r²SCAN": -0.56, "HSE06": -0.55, "RPBE": -0.6, "PBEsol": -0.54}, "initial-state_part_in_r²SCAN_eV": 0.06, "final-state_part_in_r²SCAN_eV": -0.62}], "in_r²SCAN": {"bader_charge_without_and_with_the_hole_e": [0.03, -1.1], "range_of_the_like_atoms'_initial-state_shifts_from_this_one_eV": [-0.07, 0.22]}}], "agreement_of_the_functionals": {"shifts_whose_sign_they_agree_on": 7, "shifts_whose_sign_they_disagree_on": 0, "other_shifts_within_0.1_eV_of_zero_in_one_or_more": 1, "their_mean_span": "0.14 eV, or 14% of the shifts' mean size"}, "structure": {"about": "In Å. The atoms with lines are numbered.", "atoms": ["N1 0.00 0.00 0.00", "C2 -0.57 0.75 -1.12", "C3 -0.46 -0.05 -2.42", "C4 -1.21 -1.39 -2.39", "Si5 -3.04 -1.25 -2.15", "O6 -3.52 -0.06 -3.16", "C7 -4.85 0.45 -3.17", "C8 -4.90 1.78 -2.44", "O -3.54 -0.85 -0.65", "C -3.82 -1.75 0.42", "C -2.63 -2.62 0.78", "O -3.80 -2.68 -2.46", "C -3.64 -3.40 -3.68", "C -2.83 -4.65 -3.46", "H 1.00 -0.09 -0.12", "H -0.14 0.51 0.87", "H -1.62 0.93 -0.90", "H -0.09 1.73 -1.27", "H -0.84 0.57 -3.23", "H 0.61 -0.22 -2.63", "H -0.80 -2.02 -1.59", "H -1.03 -1.92 -3.33", "H -4.12 -1.14 1.27", "H -4.68 -2.38 0.14", "H -1.75 -2.00 0.96", "H -2.40 -3.32 -0.03", "H -2.85 -3.20 1.68", "H -5.54 -0.26 -2.70", "H -5.15 0.57 -4.21", "H -4.21 2.49 -2.89", "H -4.62 1.64 -1.39", "H -5.91 2.20 -2.48", "H -4.64 -3.65 -4.04", "H -3.18 -2.76 -4.44", "H -1.82 -4.40 -3.11", "H -2.74 -5.22 -4.38", "H -3.30 -5.28 -2.70"]}, "run_times": ["the ground state of a molecule in VASP, in PBEsol and then RPBE and then r²SCAN and then HSE06 (37 atoms): 442 s on 16 vCPUs (Intel Xeon).", "a core hole of a molecule in VASP, in PBEsol and then RPBE and then r²SCAN and then HSE06, 8 runs (37 atoms): 309 to 368 s each on 16 vCPUs (AMD EPYC, Intel Xeon)."]}